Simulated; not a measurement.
{"formula": "KNdS2", "space_group": "R-3m", "property": "point defect", "of": {"defect": "Co on Nd's site"}, "method": {"name": "r²SCAN+rVV10 supercell at one k-point, searched from several starting structures in PBEsol, corrected for its size, and set against HSE06's band edges", "program": "VASP 6.6.1, with our DFT code for the band edges and the permittivity, and pydefect 0.10.1 for the correction", "known_error": "Twenty-nine levels of Ti to Cu, nearly all in tetrahedral semiconductors, were 0.2 eV from measured ones on average, but both in gaps of over 3.5 eV were 0.8 too high; formation energies were 0.5 eV off for Schottky and Frenkel pairs, nearly all in halides, and a like calculation of neutral oxygen vacancies was 0.8 eV off."}, "notes": ["Charges from +4 to −4 were calculated, in a supercell of 48 atoms whose images lie 11.3 Å apart. There, at one mean-value k-point, away from Γ, VASP relaxed 54 defect structures with PBEsol, and then, with r²SCAN+rVV10, the best at each charge that the defect held. A relaxation stops, often at its first step in the second functional, once it is predicted to gain under 4 meV more in the first or 8 meV in the second, and that gain is counted. One that runs out of steps may have up to 50 meV left. The size correction (after Kumagai and Oba) uses a static permittivity of 7.2 to 14.5 by axis.", "The remaining notes are on the crystal's structure and ground state.", "Nd is calculated as trivalent, with its 4f electrons held in the core, so their moment and levels are left out. Its PAW file is pslibrary's, regenerated with an added f projector that was set by agreement with VASP.", "The gap in r²SCAN+rVV10 is usually too narrow, but the 4f levels that are left out, above all Pr's and Tb's, can really lie inside a wide gap, and make the real one narrower still."], "caution": "Some of these results are doubtful; see the notes after them.", "values": {"host_band_gap_eV": 3.13, "stable_charges": [4, 3, 2, 1, 0, -1, -2], "transition_levels": [{"charges": "+4/+3", "above_valence_band_eV": 0.47, "below_conduction_band_eV": 2.66}, {"charges": "+3/+2", "above_valence_band_eV": 0.55, "below_conduction_band_eV": 2.57}, {"charges": "+2/+1", "above_valence_band_eV": 0.62, "below_conduction_band_eV": 2.51}, {"charges": "+1/0", "above_valence_band_eV": 0.85, "below_conduction_band_eV": 2.28}, {"charges": "0/-1", "above_valence_band_eV": 0.98, "below_conduction_band_eV": 2.15}, {"charges": "-1/-2", "above_valence_band_eV": 2.46, "below_conduction_band_eV": 0.67}], "formation_energy_with_fermi_level_at_valence_band_top_eV": {"+4": -0.2, "+3": 0.26, "+2": 0.82, "+1": 1.43, "0": 2.28, "-1": 3.26, "-2": 5.72}, "formation_energy_with_fermi_level_in_mid_gap_eV": 1.7, "growth_for_these_energies": {"favours_the_defect": "most", "chemical_potentials_from_elements_at_0_K_eV": {"Co": -0.8, "Nd": -5.98}, "in_equilibrium_with": ["solid Co₃S₄ from the Materials Project", "solid K₂S₃ from the Materials Project", "solid K₂CoS₂ from the Materials Project"]}, "unpaired_electrons_outside_4f_shells": {"+4": 4, "+3": null, "+2": 4, "+1": 1, "0": null, "-1": 3, "-2": 2}, "capture_of_a_carrier": {"charge_before": 0, "captures": "electron", "zero_phonon_line_eV": 2.15, "relaxation_energy_eV": 0.67, "mean_phonon_energy_meV": 21, "huang_rhys_factor": 31.4, "classical_barrier_to_nonradiative_capture_eV": 0.82, "emission_peak_if_radiative_eV": 1.48, "emission_width_at_300_K_eV": 0.45}}, "structure": {"cell": {"a": 4.17, "c": 21.857}, "sites": [["K", "3a", 0, 0, 0], ["Nd", "3b", 0, 0, 0.5], ["S", "6c", 0, 0, 0.237]], "relaxed_in": "r²SCAN+rVV10", "starting_structure": "a measured one from the Crystallography Open Database"}, "ground_state": {"method": "r²SCAN+rVV10", "program": "our DFT code", "energy_above_hull_meV_per_atom": 0, "magnetic_order_without_4f_moments": "none"}, "notes_on_the_results": {"notes": ["Aligned by the mean electrostatic potential, HSE06's valence-band top lies 0.37 eV below r²SCAN+rVV10's, and its conduction-band bottom 0.21 eV above r²SCAN+rVV10's, whose gap is 2.55 eV with the supercell's settings. The 4f electrons of Nd are held in the core, so any band edge, level or trapping that they would bring is left out. Unless it is said below, a deep level stays put while those edges move, so its depth changes by that edge's shift.", "At a charge of 0, with four unpaired electrons and 78% of the atoms' spin on one Co, it has 6 S at 2.47 to 2.69 Å, where Nd had 6 S at 2.86 Å. At a charge of −1, with three unpaired electrons and 91% of the atoms' spin on one Co, it has 3 S at 2.34 Å, where Nd had 6 S at 2.86 Å (of which 3 S are now 3.41 to 3.51 Å away), and lies 0.8 Å off the site. At a charge of +1, with one unpaired electron and 82% of the atoms' spin on one Co, it has 6 S at 2.42 Å, where Nd had 6 S at 2.86 Å. At a charge of +2, with four unpaired electrons and 77% of the atoms' spin on one Co, it has 6 S at 2.21 to 2.82 Å, where Nd had 6 S at 2.86 Å, and lies 0.6 Å off the site, and 2 S atoms have moved 0.9 to 1.0 Å towards the defect's site, and two S have formed a bond of 2.12 Å. At a charge of −2, with two unpaired electrons and 95% of the atoms' spin on one Co, it has 3 S at 2.30 Å, where Nd had 6 S at 2.86 Å (of which 3 S are now 3.89 to 4.03 Å away), and lies 1.3 Å off the site.", "At a charge of 0 the defect can capture an electron from the conduction-band bottom, which frees 2.15 eV. The atoms then move, by 7.6 amu^½ Å in mass-weighted distance, and give 0.67 eV to phonons, so the emission peaks at 1.48 eV. Of that relaxation, 0.25 eV is the correction for the cell's size, mostly for the ions' polarisation beyond it. The motion and its forces are only those within the cell. By the forces that set off that motion, the phonons' mean energy is 21 meV, and so the Huang–Rhys factor is 31. That makes the band 0.28 eV wide at half its height in the cold, and 0.45 eV at 300 K. The two states' parabolas cross 0.82 eV up, which is the classical barrier to capture without light. Any error in HSE06's gap passes into these energies. Stiff modes rule the phonons' mean energy, so the Huang–Rhys factor is a lower bound. This isn't the light of a transition within Co's own d or f shells, which wasn't calculated. In our tests in GaN, this method's emission peaks were 0.15 to 0.9 eV too low.", "Where Co has a partly filled d or f shell, its levels are less sure, since r²SCAN misplaces such a shell. The spin isn't settled, since with five unpaired electrons the charge of +3 lies only about 0.04 eV higher than with one; and with two unpaired electrons the charge of 0 lies only about 0.01 eV higher than with four.", "With the Fermi level at the valence-band top, the formation energy is 14.49 eV at a charge of −4. By these runs that charge is never stable, and in a larger cell the defect may not keep it.", "With the Fermi level less than 0.05 eV above the valence-band top, or less than 0.27 eV below the conduction-band bottom, its energy is below zero, so it would form until it had pushed the Fermi level back.", "The size correction reaches 2.1 eV, so the energy at a charge of +4 is less sure. The charges +3, +2, +1 and 0 are stable by 0.12 eV at most, which is within this method's error, so they may not all be stable. Its structure at a charge of +4 and +3 isn't described here, and may differ by bonds that are broken or made. An electron that might trap itself beside it wasn't sought. Only the nearest neighbours are listed, so longer bonds may be left out. HSE06 often makes so wide a gap too narrow, by a few tenths of an eV or, in the widest, by over 2 eV, so levels may lie further from one edge or both than is given, and one just inside the true gap may be missed. The edges' error also passes into the formation energies of charged states, and of those with a shallow or localised carrier.", "The remaining notes are on the crystal's structure and ground state.", "Learned potentials relaxed some other structures of this formula and put them higher, and DFT didn't calculate them, so one may still be lower."]}, "run_times": {"this_property": ["Our DFT code, r²SCAN single point, 2 runs (4 atoms): 9 s (108 k-points) and 13 s (392 k-points) on 4 vCPUs (Intel Xeon).", "Our DFT code, r²SCAN single point with band energies, 3 runs (4 atoms): from 6 s (108 k-points, bands at 8 k-points) to 12 s (196 k-points, bands at 4 k-points) on 4 vCPUs (Intel Xeon), summing to 28 s.", "Our DFT code, HSE06 single point (4 atoms, 108 k-points): 22 s on 16 vCPUs (Intel Xeon).", "Our DFT code, r²SCAN DFPT Γ-point phonons, permittivity and Born charges with their ground state (4 atoms, 108 k-points, 144-point k-mesh for the field's response in a reduced basis, 400-point k-mesh for the sum of the electric susceptibility): 4.4 min on 4 vCPUs (Intel Xeon).", "pydefect, finite-size charge corrections, 64 runs: 2 to 3 s each on 4 vCPUs, summing to 2.5 min.", "Its runs, timed or not, include those on the perfect crystal, and any on an element, but not those behind its hull of competing phases."]}}